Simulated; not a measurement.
{"formula": "C14H32B2MnO18", "space_group": "P-1", "property": "relaxed structure and formation energy", "method": {"name": "r²SCAN+rVV10", "program": "dft", "known_error": "On molecular and organic crystals with hydrogen in our tests, none with a Hubbard U, it put 14 formation energies 0.1 eV per atom below their measured enthalpies, and made volumes 5% too small, on average. Its competing phases and elements may have used any of our builds. Put on one zero, their energies agreed within 0.13 meV per atom in nine of ten, but about one magnetic run in fifty ended in another state."}, "notes": ["The hull is built from a list of measured and predicted phases of these elements, in the same method. Most of those were relaxed by a learned potential and then loosely by DFT, which in a few left the potential's cell as it was.", "In our tests the cohesive energies of 22 transition metals missed by 0.4 eV per atom on average, and a compound carries its elements' errors in proportion.", "The formation energy leaves out zero-point energy, which matters with so much hydrogen.", "The cohesive energy is relative to free atoms, and not to free molecules.", "An organic compound can lie far above the hull and still keep, since its bonds change only over high barriers.", "The groups are judged by their atoms' distances, and leave out bonds to metals.", "A label such as H1 counts that element's sites, in the structure's order.", "Our list of phases has no other structure of this formula, so none was compared.", "Without a U, the gap in r²SCAN+rVV10 of a compound with moments on an open d shell can be several times too narrow.", "r²SCAN+rVV10 can choose the wrong magnetic order, or give one to a crystal that really has none."], "caution": "Some of these results are doubtful; see the notes after them.", "values": {"formation_energy_eV_per_atom": -0.848, "energy_above_hull_meV_per_atom": 99, "cohesive_energy_eV_per_atom": 4.58, "band_gap_eV": 1.71, "gap_is_direct": false, "least_direct_gap_eV": 1.74, "density_g_per_cm3": 1.63, "volume_Å3_per_atom": 8.6, "magnetic_order": "ferromagnetic", "kind_of_order_is_decided_in_this_method": false, "net_moment_μB_per_formula_unit": 5.0, "covalent_groups_of_non_metals_per_formula_unit": {"H2O": 10, "C7H6BO4": 2}, "dimensions_of_bonding": 0, "is_polar": false, "nearest_neighbours_Å": {"H–O": 0.98, "H–C": 1.08, "C–O": 1.26, "B–O": 1.36, "C–C": 1.38, "Mn–O": 2.12}, "neighbours": {"Mn": "6 O (2 at 2.12, 2 at 2.18 and 2 at 2.19 Å) [MnO₆ octahedron, angles 86 to 94°]", "H1, H4, H5, H7, H11, H13 and H16": "1 O at 0.98 Å, facing 1 O at 1.78 to 1.85 Å (O–H···O 158 to 172°)", "H2, H3, H9, H10 and H12": "1 O at 0.98 to 1.01 Å, facing 1 O at 1.61 to 1.74 Å (O–H···O 162 to 176°)", "H6, H8, H14 and H15": "1 C at 1.08 to 1.09 Å", "B": "2 O at 1.36 and 1.38 Å (121° apart) and 1 C at 1.57 Å", "C1, C2, C6 and C7": "1 H at 1.08 to 1.09 Å and 2 C at 1.38 to 1.40 Å (C–C–C 120 to 121°)", "C3": "2 C at 1.40 Å (118° apart) and 1 B at 1.57 Å", "C4": "3 C (2 at 1.40 and 1 at 1.49 Å)", "C5": "2 O at 1.26 and 1.28 Å (122° apart) and 1 C at 1.49 Å", "O1, O2 and O7": "2 H at 0.98 to 0.99 Å (104 to 109° apart) and 1 Mn at 2.12 to 2.19 Å", "O3 and O6": "2 H at 0.98 to 0.99 Å (106 to 107° apart)", "O4 and O8": "1 H at 1.00 to 1.01 Å and 1 B at 1.36 to 1.38 Å", "O5 and O9": "1 C at 1.26 to 1.28 Å"}, "lowest_mixture_of_other_formulas": [{"formula": "H2O", "space_group": "R-3", "share_of_atoms": 0.448, "formation_energy_eV_per_atom": -1.067, "structure_is_from": "the Materials Project"}, {"formula": "H3BO3", "space_group": "P3_2", "share_of_atoms": 0.209, "formation_energy_eV_per_atom": -1.633, "structure_is_from": "the Materials Project"}, {"formula": "C", "share_of_atoms": 0.19}, {"formula": "CH4", "space_group": "I-43m", "share_of_atoms": 0.093, "formation_energy_eV_per_atom": -0.258, "structure_is_from": "the Materials Project"}, {"formula": "MnO(OH)", "space_group": "P2_1/c", "share_of_atoms": 0.06, "formation_energy_eV_per_atom": -1.754, "structure_is_from": "the Materials Project"}], "energy_above_that_mixture_meV_per_atom": 99}, "structure": {"cell": {"a": 6.556, "b": 9.564, "c": 9.76, "alpha": 98.44, "beta": 92.1, "gamma": 107.3}, "sites": [["Mn", "1a", 0, 0, 0], ["H", "2i", 0.007, 0.8933, 0.3698], ["H", "2i", 0.0736, 0.2867, 0.9565], ["H", "2i", 0.1745, 0.7849, 0.0578], ["H", "2i", 0.1803, 0.2247, 0.2488], ["H", "2i", 0.184, 0.0641, 0.2718], ["H", "2i", 0.1895, 0.3273, 0.5178], ["H", "2i", 0.2114, 0.839, 0.3604], ["H", "2i", 0.2065, 0.3307, 0.7714], ["H", "2i", 0.2354, 0.4395, 0.1857], ["H", "2i", 0.239, 0.0234, 0.5495], ["H", "2i", 0.2842, 0.0464, 0.8084], ["H", "2i", 0.3422, 0.6831, 0.2186], ["H", "2i", 0.3951, 0.1711, 0.6355], ["H", "2i", 0.3636, 0.8027, 0.5875], ["H", "2i", 0.3743, 0.8058, 0.8394], ["H", "2i", 0.4202, 0.1378, 0.943], ["B", "2i", 0.2762, 0.56, 0.3722], ["C", "2i", 0.23, 0.4324, 0.5884], ["C", "2i", 0.2381, 0.4336, 0.7305], ["C", "2i", 0.2764, 0.5645, 0.5332], ["C", "2i", 0.2915, 0.5682, 0.8224], ["C", "2i", 0.3033, 0.5689, 0.975], ["C", "2i", 0.3278, 0.6982, 0.6266], ["C", "2i", 0.3348, 0.7008, 0.7694], ["O", "2i", 0.041, 0.8093, 0.0701], ["O", "2i", 0.1497, 0.1215, 0.2045], ["O", "2i", 0.1636, 0.9258, 0.388], ["O", "2i", 0.2235, 0.4277, 0.2852], ["O", "2i", 0.2475, 0.4475, 0.0202], ["O", "2i", 0.2623, 0.0917, 0.639], ["O", "2i", 0.3067, 0.045, 0.9081], ["O", "2i", 0.3346, 0.6933, 0.3222], ["O", "2i", 0.3682, 0.6934, 0.0564]], "relaxed_in": "r²SCAN+rVV10", "before_relaxation": {"source": "a measured one from the Crystallography Open Database", "space_group": "P-1", "cell": {"a": 6.862, "b": 9.705, "c": 9.806, "alpha": 98.33, "beta": 92.21, "gamma": 108.22}, "sites": [["Mn", "1a", 0, 0, 0], ["H", "2i", 0.044, 0.894, 0.371], ["H", "2i", 0.055, 0.274, 0.953], ["H", "2i", 0.14, 0.786, 0.051], ["H", "2i", 0.176, 0.207, 0.24], ["H", "2i", 0.183, 0.079, 0.264], ["H", "2i", 0.192, 0.341, 0.524], ["H", "2i", 0.211, 0.862, 0.362], ["H", "2i", 0.216, 0.3506, 0.7598], ["H", "2i", 0.23, 0.438, 0.201], ["H", "2i", 0.249, 0.037, 0.567], ["H", "2i", 0.282, 0.057, 0.827], ["H", "2i", 0.336, 0.686, 0.239], ["H", "2i", 0.354, 0.155, 0.632], ["H", "2i", 0.363, 0.786, 0.584], ["H", "2i", 0.374, 0.794, 0.8227], ["H", "2i", 0.399, 0.128, 0.937], ["B", "2i", 0.2776, 0.5607, 0.3678], ["C", "2i", 0.2331, 0.4356, 0.5843], ["C", "2i", 0.2405, 0.4376, 0.7258], ["C", "2i", 0.2782, 0.5646, 0.5283], ["C", "2i", 0.2925, 0.57, 0.8164], ["C", "2i", 0.3013, 0.5711, 0.9705], ["C", "2i", 0.3287, 0.6968, 0.6211], ["C", "2i", 0.3354, 0.7001, 0.7632], ["O", "2i", 0.0422, 0.8089, 0.0616], ["O", "2i", 0.1419, 0.1201, 0.2049], ["O", "2i", 0.1544, 0.9205, 0.386], ["O", "2i", 0.2258, 0.4302, 0.2824], ["O", "2i", 0.2472, 0.4506, 0.0149], ["O", "2i", 0.2667, 0.0927, 0.6384], ["O", "2i", 0.297, 0.0537, 0.9125], ["O", "2i", 0.3334, 0.6916, 0.3196], ["O", "2i", 0.3618, 0.6952, 0.0508]]}}, "measured": ["Measured at 133 K: a = 6.862 Å, b = 9.705 Å, c = 9.806 Å, α = 98.33°, β = 92.21° and γ = 108.22° (Inorganic Chemistry, 2006; COD 4300746). The relaxed volume is 5.8% smaller. In the measured cell, the relaxed fractional coordinates put every atom but H within 0.13 Å of its measured place, and every H within 0.28 Å. A measured place of H is often rough, above all where it was found with X-rays, which hardly see H and put it too near the atom that it is bonded to."], "notes_on_the_results": {"notes": ["DFT reaches this structure both by itself and after a learned potential has taken the relaxation's first steps. No distortion of lower symmetry was looked for, except any that an order of spins or orbitals brings, so the crystal may be unstable against one.", "The lowest orders that were compared lie within 1 meV per magnetic atom of each other, so in this method the crystal would order only below about 10 K, if at all, unless other pairs of spins couple more strongly.", "Its volume ends 6% smaller than in the measured structure from which it began. The calculation leaves out thermal and zero-point expansion.", "The strongest bonds, judged by their lengths, form separate MnO₆H₁₂, C₇H₆BO₄ and H₂O groups, and the shortest contact between those is H–O at 1.61 Å. That joins two of one kind of part, and not parts of different kinds. Between atoms other than H it is O–O at 2.61 Å.", "The formation energy is relative to antiferromagnetic δ-Mn (lower in r²SCAN+rVV10 than its usual form), H₂ molecules, α-rhombohedral B, graphite and O₂ molecules.", "The magnetic order is undecided, since the lowest states are too close to rank with confidence.", "The band gap is indirect, from the zone-boundary point k = (0.5, −0.5, 0) to Γ. Both edges of the gap belong to the majority spin. The least direct gap within one spin lies at Γ. Here k is in the reciprocal axes of the conventional cell."]}, "run_times": {"relaxation_and_ground_state": ["The learned potential PET-OMat, first guess at the structure, which DFT may not use (67 atoms): 23 s on 4 vCPUs (Intel Xeon).", "r²SCAN+rVV10 single point, 16 runs (spin-polarised): from 11 s (67 atoms, 16 k-points, light settings) to 2.0 min (67 atoms, 72 k-points) on 16 vCPUs, summing to 7.9 min.", "r²SCAN+rVV10 relaxation, 5 runs (spin-polarised): from 17 s (67 atoms, 16 k-points, 2 steps) to 69 s (67 atoms, 24 k-points, 11 steps) on 16 vCPUs, summing to 3.5 min.", "r²SCAN+rVV10 single point with band energies, 3 runs (67 atoms, 72 k-points, spin-polarised): from 63 s (bands at 68 k-points) to 2.6 min (bands at 30 k-points) on 16 vCPUs, summing to 4.8 min.", "Together these used 4.3 vCPU-hours."]}}